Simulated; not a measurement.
{"formula": "FrPbF3", "space_group": "R3c", "property": "band gap", "method": {"name": "HSE06, without phonons or spin–orbit coupling, but for the values that name the coupling", "program": "dft", "known_error": "In our tests on ten halides of Tl or Pb, HSE06 without spin–orbit coupling missed the measured gap by 0.3 eV on average, either way."}, "notes": ["The change that spin–orbit coupling makes to the gap is from HSE06 made self-consistent with it.", "In our tests on five halides of Tl or Pb, HSE06's gap with the coupling was 0.4 to 1.0 eV narrower than the measured one.", "The remaining notes are on the crystal's structure and ground state.", "Nearly all the compounds of Fr from which the hull is built are copies of like elements' compounds, so a missing competing phase is likelier than usual."], "values": {"band_gap_eV": 4.47, "gap_type": "direct", "valence_top_at": "Γ", "conduction_bottom_at": "Γ", "least_direct_gap_eV": 4.47, "band_gap_with_spin_orbit_eV": 3.42, "gap_type_with_spin_orbit": "indirect, but nearly direct", "least_direct_gap_with_spin_orbit_eV": 3.44}, "structure": {"cell": {"a": 6.931, "c": 16.369}, "sites": [["Fr", "6a", 0, 0, 0], ["Pb", "6a", 0, 0, 0.2488], ["F", "18b", 0.0332, 0.4797, 0.005]], "relaxed_in": "r²SCAN", "starting_structure": "a guess, made by putting other elements into another crystal's structure, with its cell estimated from like compounds, by learned potentials and a fit to DFT's volumes"}, "ground_state": {"method": "r²SCAN", "program": "dft", "energy_above_hull_meV_per_atom": 0, "band_gap_eV": 3.82, "band_gap_with_spin_orbit_eV": 2.78, "magnetic_order": "none"}, "run_times": {"this_property": ["HSE06 single point with band energies, 2 runs (10 atoms): 13 s (3×3×3 k-mesh, bands at 1 k-point) and 17 s (16 k-points, bands at 2 k-points) on 16 vCPUs (Intel Xeon).", "HSE06+SOC single point with band energies (10 atoms, 16 k-points, bands at 2 k-points): 2.2 min on 32 vCPUs (Intel Xeon).", "Together these used 79 vCPU-minutes."]}}